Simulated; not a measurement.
{"formula": "WC", "space_group": "P-6m2", "property": "core-level shift in X-ray photoemission", "of": {"line": "W 4f", "reference": "tungsten, in space group 229"}, "method": {"name": "r²SCAN without spin–orbit coupling, with a core electron lifted to the Fermi level on one atom in a supercell of 54 atoms, and the valence electrons relaxed (ΔSCF). Our own script subtracts the reference crystal's result", "program": "VASP 6.6.1", "known_error": "In our tests on 43 lines of metals it missed the measured shifts by 0.3 eV on average, and Pd's and Pt's in intermetallics were about 0.6 too high."}, "notes": ["A positive shift is a higher binding energy than the reference's. The initial-state part is from the level's depth in the ground state, and the screening part is positive where the hole is screened less well than in the reference. Satellites, vibrations and surfaces are left out.", "The level's depth is from the crystal's own cell, and the screening part from two runs of the supercell with the same settings, with the hole and without. There the hole's atom is a species of its own, and the others may have softer PAW files.", "The reference was calculated at its measured structure."], "structure": {"cell": {"a": 2.912, "c": 2.836}, "sites": [["W", "1a", 0, 0, 0], ["C", "1d", "1/3", "2/3", 0.5]], "relaxed_in": "r²SCAN", "starting_structure": "a measured one from the Crystallography Open Database"}, "values": {"binding_energy_from_the_fermi_level_eV": 31.38, "binding_energy_shift_eV": -0.02, "initial_state_part_eV": -0.19, "screening_part_eV": 0.18, "counted_from": "the Fermi level", "reference_counted_from": "the Fermi level"}, "ground_state": {"method": "r²SCAN", "program": "our DFT code", "energy_above_hull_meV_per_atom": 0, "magnetic_order": "none"}, "run_times": {"this_property": ["VASP, r²SCAN ground state with its core levels, 2 runs: 18 s (2 atoms, 23×23×23 k-mesh) and 26 s (1 atom, 24×24×24 k-mesh) on 16 vCPUs.", "VASP, r²SCAN ΔSCF core-level binding energy from a ground state and a core-hole run, 2 runs (4×4×4 k-mesh): 5.2 min (27 atoms) and 9.2 min (54 atoms) on 16 vCPUs.", "Together these used 4.0 vCPU-hours.", "Its runs, timed or not, include those on its reference."]}}